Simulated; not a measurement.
{"formula": "Si2ON2", "space_group": "Cmc2_1", "property": "a dopant's or impurity's charge states, levels and formation energy", "of": {"defect": "Sr on Si's site"}, "series": ["Guests on Si's site in Si2ON2 (Cmc2_1)", "Sr on Si's site in different crystals"], "results": {"r²SCAN": {"method": {"name": "r²SCAN supercell at one k-point, searched from several starting structures in PBEsol, corrected for its size, and set against HSE06's band edges, with the energies of the states that are stable or nearly so from a larger supercell of 160 atoms", "program": "VASP 6.6.1 for the supercells and the alignment of the band edges, and our DFT code for the host's permittivities, gap in HSE06 and competing phases, with our own scripts for the search, the relaxations and the size correction", "known_error": "As it's run here, against 16 measured levels of s and p elements on a site (12 in Si or Ge), this method was 0.09 eV off on average, or 7% of the gap (34% at worst), where guessing mid-gap is 31% off. That passed our mark. It gave no value for 2 more. The tests of the method as it's run here weren't blind: the calculation, and our rules for which values count, were refined after results on those cases had been seen, though nothing was fitted to them. Localised holes have come out as much as 0.8 eV too deep, which for Zn in Ga₂O₃ was 108% of the measured depth. Formation energies were checked only for 8 interstitial 3d metals in Si, and were 0.43 eV (16%) from measured ones on average, and mostly too low.", "formation_energies": "They are VASP's, all lowered by 0.05 eV, which is our DFT code's difference from it on single points at a charge of −2, each with its own elements. That is because VASP's PAW files here are lighter."}, "values": {"host_band_gap_in_HSE06_eV": 6.62, "stable_charges": null, "transition_levels": [{"charges": "+2/+1", "above_valence_band_eV": null, "below_conduction_band_eV": null}, {"charges": "+1/-1", "above_valence_band_eV": null, "below_conduction_band_eV": null}, {"charges": "-1/-2", "rests_on": "the carrier's orbital in the distorted cell without it, which avoids self-interaction", "above_valence_band_eV": 3.52, "below_conduction_band_eV": 3.09, "kind": "hole localised at the defect"}], "formation_energy_with_fermi_level_at_valence_band_top_eV": {"+4": 7.28, "+2": 6.37, "+1": null, "0": 9.16, "-1": 9.61, "-2": 13.13}, "formation_energy_with_fermi_level_in_mid_gap_eV": null, "growth_for_these_energies": {"favours_the_defect": "most", "chemical_potentials_from_elements_at_0_K_eV": {"Sr": -3.13, "Si": -1.6}, "in_equilibrium_with": ["N₂ gas at 1000 K and 1 bar", "solid Si₃N₄ from the Materials Project", "solid SrSiO₃ from the Materials Project"]}, "unpaired_electrons": {"+2": 0, "-1": 1, "-2": 0}}, "bader_charges": {"method": "Bader's partition of r²SCAN's density in our DFT code, on VASP's structures and spins, in units of e. They are usually much smaller than formal charges.", "by_the_cell's_charge": {"+2": {"guest": 1.58, "atom_that_it_replaces": 3.26, "nearest_neighbours": [{"element": "O", "count": 2, "mean_charge": -1.63, "in_the_perfect_crystal": -1.7}, {"element": "N", "count": 2, "mean_charge": -2.35, "in_the_perfect_crystal": -2.41}]}, "−2": {"guest": 1.54, "atom_that_it_replaces": 3.26, "nearest_neighbours": [{"element": "O", "count": 2, "mean_charge": -1.66, "in_the_perfect_crystal": -1.7}, {"element": "N", "count": 4, "mean_charge": -2.36, "in_the_perfect_crystal": -2.41}]}}}, "second_code": {"method": "Our DFT code repeated the stable states in r²SCAN as single points on VASP's structures and spins, with its own PAW files and its own energies of the elements. It then searched each for a lower electronic state, with the spin free and the atoms held. The structures, the band edges, any change in a larger supercell and any hydrogen-like estimate are taken from the first calculation, so those aren't checked. For a localised carrier only the closed shell at its structure was repeated, since its energy is taken from that.", "levels_above_valence_band": {"(−1/−2)": {"VASP_eV": 3.52, "dft_eV": 3.5, "difference_as_percent_of_the_gap": -0.4}}, "search_by_charge": {"+2": "It found no state more than 0.05 eV lower.", "−2": "It found no state more than 0.05 eV lower."}}}, "HSE06": {"method": {"name": "HSE06 supercell at one k-point, with the atoms relaxed from where r²SCAN left them after a search in PBEsol, and also from where the other hybrid did, and from its own state with a further hole, and corrected for its size, with r²SCAN's changes of energy in a larger supercell of 160 atoms", "program": "Our DFT code, after the semilocal runs in VASP 6.6.1, with our own scripts for the search, the relaxations and the size correction", "known_error": "As it's run here, against 18 measured levels of s and p elements on a site (13 in Si or Ge), this method was 0.08 eV off on average, or 9% of the gap (36% at worst), and mostly too high, where guessing mid-gap is 32% off. That passed our mark. The tests of the method as it's run here weren't blind: the calculation, and our rules for which values count, were refined after results on those cases had been seen, though nothing was fitted to them. It usually binds a localised hole less deeply than the study in r²SCAN does."}, "values": {"host_band_gap_eV": 6.6, "stable_charges": [2, 0, -1, -2], "further_charges_may_be_stable": true, "transition_levels": [{"charges": "+2/0", "above_valence_band_eV": 1.11, "below_conduction_band_eV": 5.49}, {"charges": "0/-1", "above_valence_band_eV": 1.74, "below_conduction_band_eV": 4.86}, {"charges": "-1/-2", "above_valence_band_eV": 2.86, "below_conduction_band_eV": 3.74}]}}, "DD-RSH-CAM": {"method": {"name": "DD-RSH-CAM supercell at one k-point, with the atoms relaxed from where r²SCAN left them after a search in PBEsol, and also from where the other hybrid did, and from its own state with a further hole, and corrected for its size, with r²SCAN's changes of energy in a larger supercell of 160 atoms", "program": "Our DFT code, after the semilocal runs in VASP 6.6.1, with our own scripts for the search, the relaxations and the size correction", "known_error": "As it's run here, against 16 measured levels of s and p elements on a site (13 in Si or Ge), this method was 0.10 eV off on average, or 10% of the gap (42% at worst), and mostly too high, where guessing mid-gap is 31% off. That passed our mark. It gave no value for 2 more. The tests of the method as it's run here weren't blind: the calculation, and our rules for which values count, were refined after results on those cases had been seen, though nothing was fitted to them. Localised holes have come out over 1 eV too deep, which for Li in MgO is over 150% of the measured depth."}, "values": {"host_band_gap_eV": 8.13, "stable_charges": [4, 3, 2, 1, 0, -1, -2], "further_charges_may_be_stable": true, "transition_levels": [{"charges": "+4/+3", "above_valence_band_eV": 0.13, "below_conduction_band_eV": 8.0}, {"charges": "+3/+2", "above_valence_band_eV": 1.05, "below_conduction_band_eV": 7.08}, {"charges": "+2/+1", "above_valence_band_eV": 1.69, "below_conduction_band_eV": 6.44}, {"charges": "+1/0", "above_valence_band_eV": 2.19, "below_conduction_band_eV": 5.94}, {"charges": "0/-1", "above_valence_band_eV": 2.94, "below_conduction_band_eV": 5.19}, {"charges": "-1/-2", "above_valence_band_eV": 3.99, "below_conduction_band_eV": 4.13}]}}}, "formation_energy_from_the_elements_in_mid_gap": {"about": "The guest comes from its element at 0 K, and any atom that it replaces returns to its own, so no compound limits their chemical potentials. The Fermi level is in the middle of HSE06's gap, and each method has its own lowest charge there. The elements have r²SCAN's structures and magnetic orders in each method, but for weak moments and moves worth under 0.05 eV, and any change that r²SCAN found in a larger supercell is added in each, unless the notes on HSE06 say otherwise. Unless it's noted otherwise, the r²SCAN and rev-vdW-DF2 values are VASP's, shifted by our DFT code's difference from it on single points in r²SCAN. The HSE06 value comes from the same code and supercells as its levels, with no dispersion forces. The rev-vdW-DF2 value comes from single points in VASP on r²SCAN's structures and spins, at each charge within 0.5 eV of the lowest in r²SCAN. HSE06's and rev-vdW-DF2's formation energies haven't been checked against measurements.", "r²SCAN": {"no_value": "It isn't settled in this method."}, "HSE06": {"program": "our DFT code", "charge": -2, "energy_eV": 5.16, "by_charge_with_fermi_level_at_valence_band_top_eV": {"+2": 4.94, "0": 7.16, "−1": 8.9, "−2": 11.75}}, "rev-vdW-DF2": {"no_value": "It isn't settled in this method."}}, "explaining_quantities": {"about": "These are for the first supercell, and the charges that came out stable, except those whose energy is only an estimate. Each functional relaxes from the last one's structure, and stops once it's predicted to gain under 8 meV more (16 in r²SCAN, after its first step), so distances may be a few hundredths of an Å off its own minimum, or still the last one's. One k-point can split bonds that should be equal, by as much as 6% for a soft centre in a narrow gap, and so a splitting of that size doesn't show a real distortion. A guest's move off its site may be false too. Orbitals are Kohn–Sham ones at the supercell's one k-point, which misses the band edges, and count from that functional's own valence-band top with no correction for the cell's charge, so they aren't transition levels. The nearest atoms needn't all be bonded.", "host_band_edges_on_r²SCAN's_structure_with_the_mean_potentials_aligned": {"r²SCAN": {"valence_band_top_eV": 0.0, "conduction_band_bottom_eV": 5.63}, "HSE06": {"valence_band_top_eV": -0.72, "conduction_band_bottom_eV": 5.9}}, "host_static_permittivity_in_r²SCAN_principal_values": [5.4, 6.1, 6.5], "r²SCAN": {"moments_and_shares": "within VASP's atomic spheres", "nearest_atoms_of_the_replaced_atom_Å": {"O": [1.62], "N": [1.72, 1.72, 1.73]}, "by_charge": {"+2": {"is_settled": false, "nearest_atoms_Å": {"O": [2.24, 2.52], "N": [2.44, 2.56, 2.8], "Si": [2.8]}, "guest_off_its_site_Å": 2.21, "largest_move_of_a_host_atom_Å": 1.35, "the_cell's_moment_μB": 0, "highest_filled_orbital": {"eV": 0.46, "percent_on_the_guest": 1}, "lowest_empty_orbital": {"eV": 1.97, "percent_on_the_guest": 1}}, "-1": {"is_settled": false, "nearest_atoms_Å": {"O": [2.21, 2.55], "N": [2.41, 2.58, 2.6]}, "guest_off_its_site_Å": 2.01, "largest_move_of_a_host_atom_Å": 0.76, "percent_of_the_trapped_carrier_on_the_guest": 0}, "-2": {"is_settled": false, "nearest_atoms_Å": {"O": [2.23, 2.7], "N": [2.37, 2.42, 2.56, 2.75]}, "guest_off_its_site_Å": 0.94, "largest_move_of_a_host_atom_Å": 1.07, "the_cell's_moment_μB": 0, "highest_filled_orbital": {"eV": 0.97, "percent_on_the_guest": 4}, "lowest_empty_orbital": {"eV": 6.13, "percent_on_the_guest": 5}}}}, "HSE06": {"moments_and_shares": "Hirshfeld's and Voronoi's, in our DFT code", "nearest_atoms_of_the_replaced_atom_Å": {"O": [1.62], "N": [1.72, 1.72, 1.73]}, "by_charge": {"+2": {"nearest_atoms_Å": {"O": [2.27, 2.5], "N": [2.39, 2.56, 2.63]}, "guest_off_its_site_Å": 2.48, "largest_move_of_a_host_atom_Å": 1.38, "the_cell's_moment_μB": 0, "highest_filled_orbital": {"eV": 0.49, "percent_on_the_guest": 1}, "lowest_empty_orbital": {"eV": 3.35, "percent_on_the_guest": 0}}, "0": {"nearest_atoms_Å": {"O": [2.2, 2.51], "N": [2.39, 2.6, 2.67]}, "guest_off_its_site_Å": 2.07, "largest_move_of_a_host_atom_Å": 0.68, "the_cell's_moment_μB": 2, "moment_on_the_guest_μB": 0.01, "highest_filled_orbital": {"eV": 0.48, "percent_on_the_guest": 1}, "lowest_empty_orbital": {"eV": 2.19, "percent_on_the_guest": 0}}, "-1": {"nearest_atoms_Å": {"O": [2.18, 2.57], "N": [2.4, 2.59, 2.59]}, "guest_off_its_site_Å": 1.98, "largest_move_of_a_host_atom_Å": 0.75, "the_cell's_moment_μB": 1, "moment_on_the_guest_μB": 0.0, "highest_filled_orbital": {"eV": 0.96, "percent_on_the_guest": 0}, "lowest_empty_orbital": {"eV": 2.98, "percent_on_the_guest": 0}}, "-2": {"nearest_atoms_Å": {"O": [2.2, 2.72], "N": [2.35, 2.39, 2.53, 2.75]}, "guest_off_its_site_Å": 0.9, "largest_move_of_a_host_atom_Å": 1.05, "the_cell's_moment_μB": 0, "highest_filled_orbital": {"eV": 0.91, "percent_on_the_guest": 2}, "lowest_empty_orbital": {"eV": 7.1, "percent_on_the_guest": 3}}}}, "DD-RSH-CAM": {"moments_and_shares": "Hirshfeld's and Voronoi's, in our DFT code", "nearest_atoms_of_the_replaced_atom_Å": {"O": [1.61], "N": [1.72, 1.72, 1.73]}, "by_charge": {"+4": {"nearest_atoms_Å": {"O": [2.4, 2.53, 2.68], "N": [2.45, 2.62, 2.63, 2.95]}, "guest_off_its_site_Å": 2.75, "largest_move_of_a_host_atom_Å": 1.88, "the_cell's_moment_μB": 2, "moment_on_the_guest_μB": 0.02, "highest_filled_orbital": {"eV": -0.22, "percent_on_the_guest": 1}, "lowest_empty_orbital": {"eV": 4.32, "percent_on_the_guest": 2}}, "+3": {"nearest_atoms_Å": {"O": [2.22, 2.58], "N": [2.71, 2.75]}, "guest_off_its_site_Å": 2.68, "largest_move_of_a_host_atom_Å": 1.38, "the_cell's_moment_μB": 1, "moment_on_the_guest_μB": 0.0, "highest_filled_orbital": {"eV": 0.04, "percent_on_the_guest": 0}, "lowest_empty_orbital": {"eV": 4.68, "percent_on_the_guest": 0}}, "+2": {"nearest_atoms_Å": {"O": [2.24, 2.53], "N": [2.41, 2.58, 2.64]}, "guest_off_its_site_Å": 2.49, "largest_move_of_a_host_atom_Å": 1.43, "the_cell's_moment_μB": 0, "highest_filled_orbital": {"eV": 0.51, "percent_on_the_guest": 1}, "lowest_empty_orbital": {"eV": 5.38, "percent_on_the_guest": 0}}, "+1": {"nearest_atoms_Å": {"O": [2.23, 2.45, 2.78], "N": [2.51, 2.6, 2.69]}, "guest_off_its_site_Å": 2.59, "largest_move_of_a_host_atom_Å": 0.41, "the_cell's_moment_μB": 3, "moment_on_the_guest_μB": 0.02, "highest_filled_orbital": {"eV": 0.19, "percent_on_the_guest": 1}, "lowest_empty_orbital": {"eV": 4.38, "percent_on_the_guest": 1}}, "0": {"nearest_atoms_Å": {"O": [2.19, 2.54], "N": [2.39, 2.58, 2.74]}, "guest_off_its_site_Å": 2.09, "largest_move_of_a_host_atom_Å": 0.65, "the_cell's_moment_μB": 2, "moment_on_the_guest_μB": 0.01, "highest_filled_orbital": {"eV": 0.55, "percent_on_the_guest": 1}, "lowest_empty_orbital": {"eV": 4.47, "percent_on_the_guest": 0}}, "-1": {"nearest_atoms_Å": {"O": [2.18, 2.61], "N": [2.41, 2.57, 2.58]}, "guest_off_its_site_Å": 1.99, "largest_move_of_a_host_atom_Å": 0.74, "the_cell's_moment_μB": 1, "moment_on_the_guest_μB": 0.0, "highest_filled_orbital": {"eV": 1.02, "percent_on_the_guest": 0}, "lowest_empty_orbital": {"eV": 5.15, "percent_on_the_guest": 0}}, "-2": {"nearest_atoms_Å": {"O": [2.18], "N": [2.33, 2.36, 2.51]}, "guest_off_its_site_Å": 0.86, "largest_move_of_a_host_atom_Å": 1.06, "the_cell's_moment_μB": 0, "highest_filled_orbital": {"eV": 0.93, "percent_on_the_guest": 2}, "lowest_empty_orbital": {"eV": 8.66, "percent_on_the_guest": 3}}}}}, "structure": {"host": {"relaxed_in": "r²SCAN", "relaxed_by": "our DFT code", "cell": {"a": 8.885, "b": 5.501, "c": 4.856}, "sites": [["Si", "8b", 0.1768, 0.1507, 0], ["O", "4a", 0, 0.2111, 0.0515], ["N", "8b", 0.2182, 0.1241, 0.6551]], "starting_structure": "a measured one from the Crystallography Open Database"}, "defect_in_r²SCAN": {"supercell_vectors_Å": [[8.885, -5.501, 0.0], [-8.885, -5.501, 0.0], [0.0, -5.501, -9.712]], "the_16_nearest_atoms_from_the_guest_by_charge_Å": {"+2, not settled": [["O", -0.42, -1.5, 1.61], ["N", 1.58, -1.62, -0.92], ["O", -0.3, 2.18, -1.23], ["N", 2.15, 1.12, -0.81], ["N", -2.14, -1.69, -0.62], ["Si", -1.93, -1.67, 1.15], ["N", -2.63, 1.03, -0.66], ["Si", 2.6, -0.48, -1.53], ["Si", 1.26, 2.38, -1.58], ["N", -2.84, -0.31, 1.74], ["Si", -1.93, 2.38, -1.48], ["Si", -3.07, -0.47, -1.43], ["Si", 2.69, 2.08, 0.47], ["Si", -3.11, 1.2, 0.99], ["N", 1.61, 2.59, 1.67], ["N", 2.57, -1.57, 1.8]], "-1, not settled": [["O", -0.82, -1.22, 1.65], ["N", 1.45, -1.56, -1.13], ["O", -0.41, 2.06, -1.44], ["N", 2.09, 1.17, -0.98], ["N", 2.14, -0.14, 1.47], ["Si", -2.21, -1.56, 0.99], ["Si", 2.5, 1.29, 0.74], ["N", -2.34, -1.64, -0.79], ["Si", 2.45, -0.4, -1.73], ["N", -2.86, 1.08, -0.84], ["Si", 1.2, 2.43, -1.73], ["N", 1.48, 2.54, 1.45], ["Si", -2.02, 2.37, -1.65], ["N", -3.26, -0.28, 1.54], ["Si", -3.29, -0.43, -1.6], ["Si", 1.15, -3.06, -1.72]], "-2, not settled": [["O", -1.58, 0.23, 1.55], ["N", 1.67, -0.85, -1.46], ["N", 1.9, 0.81, 1.27], ["N", 0.65, -2.16, 1.21], ["O", -0.78, -1.99, -1.64], ["N", 1.46, 1.99, -1.19], ["Si", -2.85, -0.33, 0.78], ["Si", 2.15, 0.58, -2.03], ["Si", 0.83, -2.13, -2.01], ["Si", 2.04, 2.24, 0.47], ["N", -2.89, -0.51, -0.98], ["O", -1.01, 2.97, -1.68], ["Si", 2.01, 0.58, 2.88], ["Si", 0.51, -2.11, 2.84], ["Si", -2.38, -1.97, -1.8], ["Si", 1.72, -3.19, 0.49]]}}}, "notes": {"on all the methods": ["Charges from +4 to −2 were calculated, in a supercell of 80 atoms whose images lie 10.4 Å apart. There, at one mean-value k-point, away from Γ, VASP relaxed 132 defect structures with PBEsol, and then, with r²SCAN, the best at each charge that the defect held. A relaxation stops, often at its first step in the second functional, once it is predicted to gain under 4 meV more in the first or 8 meV in the second (16 after its first step), and that gain is counted. One that runs out of steps may have up to 50 meV left. The size correction (after Kumagai and Oba) uses a static permittivity of 5.4 to 6.5 by axis. Of the structures in PBEsol, 52 began from random distortions, at charges of +3, +2, +1, 0 and −2, and eight of these came to no usable end. Where PBEsol left other forms near the best there, the lowest few were relaxed in r²SCAN too. Last, 13 in PBEsol began from the best structure of a nearby charge, which led to a lower state at a charge of −1. That stage, with its finds carried to nearby charges, lowered the first supercell's own state by 0.44 eV at −1.", "This Sr has no valence electron left to give once the defect's charge is −2, so at +2 the further holes are on the host's atoms.", "Only the nearest neighbours are listed, so longer bonds may be left out.", "Every value leaves out spin–orbit coupling, which in r²SCAN hardly changes the host's gap.", "The host was relaxed with its symmetry kept. On a coarser k-mesh that both codes took, VASP's gap with the supercell's PAW files differs from our DFT code's in HSE06 by +0.005 eV (+0.1%), and in DD-RSH-CAM by +0.015 eV (+0.2%).", "DD-RSH-CAM's share of exact exchange comes from the electronic permittivity in r²SCAN, and wasn't made self-consistent. Fitted to the screening in the random-phase approximation on r²SCAN's bands, its inverse range is 1.41 Å⁻¹.", "The search can still miss a lower structure. In 91 settled defects of a random sample, twelve further random starting structures at each charge that they held lowered the least energy at some Fermi level by over 0.1 eV in 11, in r²SCAN's first supercell. The median of those falls was 0.4 eV (17% of the gap), and the largest 1.9 eV. Counting unstable charges too, 27 of 424 states fell by over 0.1 eV. This record's values include no such further random structures.", "At a charge of −1, the search's last stage replaced its earlier state, for a gain of under 0.5 eV. That earlier state could still be the lower in a larger supercell or a hybrid.", "To scale any error here, 0.1 eV is 1.5% of this crystal's gap in HSE06. The tests and other runs of ours that the methods' notes cite mostly used earlier builds of the programs."], "on r²SCAN": ["Aligned by the mean electrostatic potential, HSE06's valence-band top lies 0.72 eV below r²SCAN's, and its conduction-band bottom 0.27 eV above r²SCAN's, whose gap is 5.63 eV with the supercell's settings. Unless it is said below, a deep level stays put while those edges move, so its depth changes by that edge's shift.", "With r²SCAN, VASP also relaxed the states that are stable or nearly so in a larger supercell, of 160 atoms whose images lie 13.2 Å apart, and corrected them likewise. That changed their energies by −0.08 eV at +2, +0.42 eV at 0, −0.18 eV at −1 with the hole trapped and −0.03 eV at −2. The results include those changes, while the structures are the first cell's. Any other charge takes the change of the nearest one that was repeated without a trapped carrier. Counting from the valence-band top, the first cell alone gave (+2/−1) unsettled at 1.11 eV; (−1/−2) at 3.38 eV. A still larger cell might move (−1/−2) and the formation energy by up to as much again, either way.", "The level (+1/−1) isn't settled: at a charge of +1, its electron might trap itself in so polar a crystal, and no distortion that would trap it was calculated. Whatever that state's energy, the charges +2 and 0 cross 1.39 eV above the valence-band top and 5.22 eV below the conduction-band bottom. At the level (−1/−2) the hole is localised on a single N (one with 2 Si and 1 Sr neighbours). Its energy is taken from the orbital that it empties, in the distorted cell with that orbital filled, since r²SCAN would spread it out, and moves with the valence-band top from r²SCAN to HSE06.", "At a charge of −2, it has 2 O at 2.23 to 2.70 Å and 4 N at 2.37 to 2.75 Å, where Si had 1 O at 1.62 Å and 3 N at 1.72 Å, and lies 0.9 Å off the site, and one O atom has moved 1.1 Å away from the defect's site. At a charge of +2, it has 2 O at 2.24 to 2.52 Å and 2 N at 2.44 to 2.56 Å, where Si had 1 O at 1.62 Å and 3 N at 1.72 Å (of which 2 N are now 3.51 to 3.89 Å away), and lies 2.2 Å off the site, and one N atom has moved 1.3 Å off its site, and two N have formed a bond of 1.25 Å. At a charge of −1 the defect has the localised hole. 74% of its orbital is on one N, with 9% on another N nearby. The first N's 2 bonds to Si, of 1.65 Å, lengthen by 0.04 Å, and its bond to Sr, of 2.56 Å, lengthens by 1.20 Å. The N moves 0.48 Å relative to those neighbours.", "At a charge of 0 it or the atoms near it can rearrange, but the best such structure that was found misses being stable by 0.63 eV where it comes nearest: it has 3 N at 2.40 to 2.68 Å, 3 O at 2.47 to 2.81 Å and 1 Si at 2.90 Å, where Si had 1 O at 1.62 Å, 3 N at 1.72 Å and 1 Si at 3.04 Å (of which 1 O is now 3.89 Å away and 1 N is now 3.36 Å away), and lies 2.7 Å off the site, and one O atom has moved 0.9 Å off its site, and one N and one O have formed a bond of 1.47 Å.", "That relaxation includes its change of −0.25 eV from the first supercell to the larger one in r²SCAN, since that cell changed the two charges' energies unequally. Of the first supercell's 1.25 eV, 0.37 eV is the correction for the cell's size, mostly for the ions' polarisation beyond it. The motion and its forces are only those within the cell. Any error in HSE06's gap passes into these energies. So this capture's relaxation probably includes a step from one well to another, which one pair of parabolas doesn't describe, and no phonon energy, Huang–Rhys factor, barrier or width is given. The electron is taken from its band's edge, though by this method it first traps itself in this crystal, by perhaps 0.17 eV, which would lower the zero-phonon line by as much. In our tests of an earlier version of this method in GaN, emission peaks were 0.15 to 0.9 eV too low, or 4 to 26% of its gap.", "At a charge of +4 and +2 at least one starting structure didn't settle, or moved atoms too far out for this cell, and is left out.", "These further numbers aren't settled. States at a charge of +3 and +1 aren't counted, since this method can't put a further, loosely held hole on the same footing as the trapped first one. If they are counted, then by r²SCAN's own states, at +4, +3, +2, +1, 0, −1 and −2, without the trapped one, (+3/+2) lies 0.28 eV above the valence-band top, (+2/+1) lies 1.19 eV above the valence-band top and (+1/−1) lies 1.44 eV above the valence-band top.", "There is only a bound on the energy at a charge of +1, so the levels on either side aren't settled, and nor is the energy in mid-gap. By this method a hole also traps itself in the perfect crystal, by 0.26 eV, so no more than the rest of its depth binds it to the defect.", "These numbers aren't settled, and are only for information. The charges that came out stable are +2, −1 and −2. With the Fermi level at the valence-band top, the formation energy came out at 12.73 eV or less at a charge of +1. A bound isn't a run's energy, but that of the next charge with a weakly bound carrier added. Counted from the valence-band top, the runs put the level (+2/−1) at 1.08 eV. In mid-gap the formation energy came out at 6.30 eV.", "N₂ and O₂ are taken as no richer than at 1000 K and 1 bar, and all else is at 0 K. With the Fermi level less than 0.05 eV below the conduction-band bottom its energy is below zero, so it would form until it had pushed the Fermi level back.", "The supercell's shape and volume were held, and the strain around this Sr reaches its images, so the formation energies may be too high or too low.", "The size correction reaches 4.6 eV in the first supercell, so the energy at a charge of +4 is less sure. HSE06 often makes so wide a gap too narrow, by a few tenths of an eV or, in the widest, by over 2 eV, so levels may lie further from one edge or both than is given, and one just inside the true gap may be missed. The edges' error also passes into the formation energies of charged states, and of those with a shallow or localised carrier.", "The chemical potentials rest on energies at 0 K in r²SCAN, by our DFT code, of the elements, the host and any competing phases, each relaxed within its symmetry and searched for lower magnetic states in small cells. Those phases were picked from lists of known and predicted crystals by earlier calculations and learned potentials' estimates, so one may have been missed. Unmeasured cells that seem to be only the host with a little of the guest weren't counted.", "Between the charges +2 and −2 this Sr's Bader charge changes by only 0.04 e, so the carriers that make that difference probably lie mostly on the host's atoms.", "At a charge of +2 it has moved so far that it is really an interstitial beside a vacancy."], "on HSE06": ["Our DFT code then relaxed the perfect cell and ten of the defect's structures in HSE06, on the same lattice. The perfect cell's atoms hardly moved. The valence-band top and the gap of 6.60 eV are HSE06's by our DFT code for the crystal's own cell, whose atoms were relaxed likewise, but on a k-mesh and with its symmetry kept. That narrowed the gap by 0.02 eV.", "At each structure's end our DFT code searched for a lower electronic state, with the net spin free. The atoms were held in that search, so it can miss a state that is lower only once they have moved. For the states that count it found none more than 0.03 eV lower.", "At a charge of +2 the defect was also relaxed from the structure and spin that it first had in DD-RSH-CAM, which gave the state that counts, whose gain on relaxing is from there. At a charge of 0 the defect was also relaxed from this hybrid's state at a charge of −1, with a further hole put on another N nearby, which gave the state that counts, whose gain on relaxing is from there. It takes the larger supercell's change at −1, whatever is said of its own charge.", "With r²SCAN, VASP also relaxed the states that are stable or nearly so in a larger supercell, of 160 atoms whose images lie 13.2 Å apart, and corrected them likewise. That changed their energies by −0.08 eV at +2, +0.42 eV at 0, −0.18 eV at −1 and −0.03 eV at −2. HSE06 wasn't run in that cell, and its energies at those charges are given the same changes. A still larger cell might move a level by up to as much again, either way. Any other charge takes the change of the nearest one that was repeated without a trapped carrier. Where its own hole is spread and not trapped, that state takes the change of the one without it.", "As the Fermi level rises through the gap, the defect's charge goes from +2 to 0, then −1, then −2. (+2/0) lies 1.11 eV above the valence-band top and 5.49 eV below the conduction-band bottom.", "Counting from the valence-band top, the study from r²SCAN's energies, in HSE06's gap of 6.62 eV on r²SCAN's structure, has (+2/−1) unsettled at 1.08 eV; (−1/−2) at 3.52 eV. That study's energy at a charge of −1 isn't plain r²SCAN's, whose self-interaction tends to spread a carrier. The trapped hole's energy is taken from its orbital, as calculated in the same structure without that carrier.", "At a charge of −2, it has 1 O at 2.20 Å and 3 N at 2.35 to 2.53 Å, where Si had 1 O at 1.62 Å and 3 N at 1.72 Å, and lies 0.9 Å off the site, and one O atom has moved 1.0 Å away from the defect's site. At a charge of 0, with two unpaired electrons and 69% of the atoms' spin on two N, it has 2 O at 2.20 to 2.51 Å and 3 N at 2.39 to 2.67 Å, where Si had 1 O at 1.62 Å and 3 N at 1.72 Å (of which 1 N is now 3.82 Å away), and lies 2.1 Å off the site.", "The defect's own relaxation in HSE06 gained 0.04 eV at +4, 0.09 eV at +2, 0.10 eV at +1, 0.57 eV at 0, 0.01 eV at −1 and 0.02 eV at −2. With self-interaction taken out, the study in r²SCAN traps a hole 3.52 eV from the valence-band top, at a charge of −1. Methods can differ by half an eV or more on such a carrier, even on one structure.", "That relaxation includes its change of −0.25 eV from the first supercell to the larger one in r²SCAN, since that cell changed the two charges' energies unequally. Of the first supercell's 1.40 eV, 0.37 eV is the correction for the cell's size, mostly for the ions' polarisation beyond it. The motion and its forces are only those within the cell. Any error in HSE06's gap passes into these energies. So this capture's relaxation probably includes a step from one well to another, which one pair of parabolas doesn't describe, and no phonon energy, Huang–Rhys factor, barrier or width is given. This hybrid's light, as it's calculated here, wasn't checked against measurement.", "At a charge of +4 and +2 at least one starting structure didn't settle, or moved atoms too far out for this cell, and is left out.", "These further numbers aren't settled. A state at a charge of +3 isn't counted, since a carrier is held only weakly or loosely, and a distortion that wasn't calculated might trap it. If it is counted, then by HSE06's own states, at +4, +3, +2, +1, 0, −1 and −2, (+3/+2) lies 0.07 eV above the valence-band top.", "HSE06 often makes so wide a gap too narrow, by a few tenths of an eV or, in the widest, by over 2 eV, so levels may lie further from one edge or both than is given, and one just inside the true gap may be missed.", "The search can miss holes that are trapped on separate anions, and the hybrid was given a further start for them only where its notes say so, on one choice of atoms. So a state with several holes may lie lower than any here, by some tenths of an eV or more, which would move or add levels on the valence band's side.", "A further hole began with its spin parallel to the others. ", "At a charge of −1, 0 and +2 it has moved so far that it is really an interstitial beside a vacancy."], "on DD-RSH-CAM": ["Our DFT code then relaxed the perfect cell and eleven of the defect's structures in DD-RSH-CAM, on the same lattice. The perfect cell's atoms moved by up to 0.09 Å, which gained 0.27 eV, and the defect's structures were given the same moves beforehand. The valence-band top and the gap of 8.13 eV are DD-RSH-CAM's by our DFT code for the crystal's own cell, whose atoms were relaxed likewise, but on a k-mesh and with its symmetry kept. That narrowed the gap by 0.09 eV. DD-RSH-CAM's share of exact exchange falls from 100% at short range to 31% at long range, which is the inverse of the crystal's electronic permittivity, and is half way between at 0.3 Å.", "At each structure's end our DFT code searched for a lower electronic state, with the net spin free. The atoms were held in that search, so it can miss a state that is lower only once they have moved. For the states that count it found none more than 0.03 eV lower.", "At a charge of +2 the defect was also relaxed from the structure and spin that it first had in HSE06, which gave no clearly lower state that it holds tightly. At a charge of 0 the defect was also relaxed from this hybrid's state at a charge of −1, with a further hole put on another N nearby, which gave the state that counts, whose gain on relaxing is from there. It takes the larger supercell's change at −1, whatever is said of its own charge. At a charge of +1 the defect was also relaxed from this hybrid's state at a charge of 0, with a further hole put on another N nearby, which gave the state that counts, whose gain on relaxing is from there. It takes the larger supercell's change at 0, whatever is said of its own charge.", "With r²SCAN, VASP also relaxed the states that are stable or nearly so in a larger supercell, of 160 atoms whose images lie 13.2 Å apart, and corrected them likewise. That changed their energies by −0.08 eV at +2, +0.42 eV at 0, −0.18 eV at −1 and −0.03 eV at −2. DD-RSH-CAM wasn't run in that cell, and its energies at those charges are given the same changes. A still larger cell might move a level by up to as much again, either way. Any other charge takes the change of the nearest one that was repeated without a trapped carrier. Where its own hole is spread and not trapped, that state takes the change of the one without it.", "Counting from the valence-band top, the study from r²SCAN's energies, in HSE06's gap of 6.6 eV, has (+2/−1) unsettled at 1.08 eV; (−1/−2) at 3.52 eV. That study's energy at a charge of −1 isn't plain r²SCAN's, whose self-interaction tends to spread a carrier. The trapped hole's energy is taken from its orbital, as calculated in the same structure without that carrier.", "At a charge of −2, it has 1 O at 2.18 Å and 3 N at 2.33 to 2.51 Å, where Si had 1 O at 1.61 Å and 3 N at 1.72 Å, and lies 0.9 Å off the site, and one O atom has moved 1.1 Å away from the defect's site. At a charge of 0, with two unpaired electrons and 75% of the atoms' spin on two N, it has 2 O at 2.19 to 2.54 Å and 2 N at 2.39 to 2.58 Å, where Si had 1 O at 1.61 Å and 3 N at 1.72 Å (of which 2 N are now 2.74 to 3.85 Å away), and lies 2.1 Å off the site. At a charge of +1, with three unpaired electrons and 78% of the atoms' spin on three N, it has 2 O at 2.23 to 2.45 Å and 3 N at 2.51 to 2.69 Å, where Si had 1 O at 1.61 Å and 3 N at 1.72 Å (of which 2 N are now 3.62 to 4.14 Å away), and lies 2.6 Å off the site. At a charge of +2, it has 2 O at 2.24 to 2.53 Å and 3 N at 2.41 to 2.64 Å, where Si had 1 O at 1.61 Å and 3 N at 1.72 Å (of which 2 N are now 3.94 to 4.20 Å away), and lies 2.5 Å off the site, and one N atom has moved 1.4 Å off its site, and two N have formed a bond of 1.22 Å.", "The defect's own relaxation in DD-RSH-CAM gained 0.33 eV at +4, 0.26 eV at +3, 0.25 eV at +2, 0.73 eV at +1, 0.56 eV at 0, 0.07 eV at −1 and 0.13 eV at −2. With self-interaction taken out, the study in r²SCAN traps a hole 3.52 eV from the valence-band top, at a charge of −1. Methods can differ by half an eV or more on such a carrier, even on one structure.", "That relaxation includes its change of −0.25 eV from the first supercell to the larger one in r²SCAN, since that cell changed the two charges' energies unequally. Of the first supercell's 1.49 eV, 0.39 eV is the correction for the cell's size, mostly for the ions' polarisation beyond it. The motion and its forces are only those within the cell. Any error in DD-RSH-CAM's gap passes into these energies. So this capture's relaxation probably includes a step from one well to another, which one pair of parabolas doesn't describe, and no phonon energy, Huang–Rhys factor, barrier or width is given. This hybrid's light, as it's calculated here, wasn't checked against measurement.", "At a charge of +4 and +2 at least one starting structure didn't settle, or moved atoms too far out for this cell, and is left out. That near the valence-band top, and at so high a charge, (+4/+3) may not lie in the gap at all, given the error of the correction for the cell's size.", "In our tests on oxides of Zn, Cd or main-group metals, DD-RSH-CAM's gap was usually wider than the measured one, in nine of them by 0.7 eV on average. So this gap may be too wide, and levels may lie nearer one edge or both than is given.", "The search can miss holes that are trapped on separate anions, and the hybrid was given a further start for them only where its notes say so, on one choice of atoms. So a state with several holes may lie lower than any here, by some tenths of an eV or more, which would move or add levels on the valence band's side.", "A further hole began with its spin parallel to the others. ", "At a charge of −1, 0, +1 and +2 it has moved so far that it is really an interstitial beside a vacancy."]}, "run_times": ["HSE06 single point, with a search for lower states, in our DFT code, 2 runs (80 atoms): 72 to 199 s each on 8 vCPUs (AMD EPYC).", "HSE06 relaxation, with a search for lower states, in our DFT code, 11 runs (80 atoms): 94 to 1,754 s each on 8 vCPUs (AMD EPYC, Intel Xeon).", "HSE06 band edges of the host in our DFT code (10 atoms): 11 s on 16 vCPUs (AMD EPYC).", "HSE06 relaxation of the host's own cell in our DFT code (10 atoms): 100 s on 8 vCPUs (Intel Xeon).", "HSE06 band edges of the host in our DFT code (10 atoms): 27 s on 8 vCPUs (Intel Xeon).", "DD-RSH-CAM single point, with a search for lower states, in our DFT code, 2 runs (80 atoms): 129 to 254 s each on 8 vCPUs (AMD EPYC).", "DD-RSH-CAM relaxation, with a search for lower states, in our DFT code, 13 runs (80 atoms): 207 to 4,819 s each on 8 vCPUs (AMD EPYC, Intel Xeon).", "DD-RSH-CAM band edges of the host in our DFT code (10 atoms): 16 s on 16 vCPUs (AMD EPYC).", "DD-RSH-CAM relaxation of the host's own cell in our DFT code (10 atoms): 52 s on 8 vCPUs (AMD EPYC).", "DD-RSH-CAM band edges of the host in our DFT code (10 atoms): 79 s on 8 vCPUs (Intel Xeon).", "HSE06 single point of a reference in our DFT code, 2 runs (1 to 2 atoms): 11 to 17 s each on 8 vCPUs (AMD EPYC).", "r²SCAN single point, with a search for lower states, in our DFT code, 4 runs (80 atoms): 37 to 134 s each on 8 vCPUs (AMD EPYC, Intel Xeon).", "r²SCAN single point of a reference in our DFT code, 2 runs (1 to 2 atoms): 3 s each on 8 vCPUs (AMD EPYC)."]}